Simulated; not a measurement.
{"material": "amorphous B₃₃Si₃₁Ca₂₇Al₉ oxide", "nominal_atomic_percent": {"Al": 3.57, "B": 13.1, "Ca": 10.71, "O": 60.32, "Si": 12.3}, "how_its_cells_were_made": "The learned potential PET-MAD-S 1.6 cooled 6 melts of about 98 atoms (starting temperature 3700 to 4200 K) at 100 to 120 K/ps, with its pressure corrected to DFT's, to 45% of their starting temperature, and then to 300 K in a few ps. VASP, in r²SCAN+rVV10 without spin, then relaxed each glass's atoms and volume at 0 K. Springs kept the hot anions from pairing. So fast a quench leaves more disorder than a real glass has, and the composition may really crystallise or unmix.", "caution": "Some of these results are doubtful; see the notes after them.", "cells": 6, "density": {"method": "The volume that VASP's r²SCAN+rVV10 gave after the learned potential's quench.", "known_error": "It was 4% from the measured density (root mean square) in 45 oxide glasses and dense films.", "g_per_cm3": 2.53}, "thermal_conductivity": {"method": "Calculated by the harmonic theory of Allen and Feldman, in r²SCAN+rVV10 without spin, by our plane-wave PAW DFT code. That relaxed each cell's atoms again at its volume, to 0.003 eV/Å, and found its force constants by perturbation theory, at 500 eV and Γ. They were interpolated to 4×4×4 wavevectors, with the long-ranged forces of the Born charges. A mode's diffusivity sums its couplings to the others by the heat flux, and we gave that sum's delta function a Gaussian's standard deviation of 1.4 to 1.6 meV, which is four spacings of the lower half of the modes. The modes have Bose–Einstein statistics, and the structure is frozen at every temperature. Anharmonicity, the long free paths of sound waves, any electrons' heat and a film's interfaces are left out.", "known_error": "It usually reads low, and it failed its check on films. For about 55 bulk oxide glasses at room temperature, it gave a median 0.8 of the measured value, and 0.65 to 1.1 for eight in ten. About a quarter of those were measured as diffusivities, which we multiplied by our own heat capacities. For 19 oxide and nitride films the median was 0.8 too, but that range was 0.5 to 1.6, and it predicted the changes between one laboratory's films no better than assuming none. In–Zn and In–Ga–Zn oxides read 0.45 to 0.75, and no oxide of Hf or Zr could be checked. Other temperatures are nearly unchecked, and the cold values can be much lower still, as Si₃N₄'s was at 100 K.", "numerical_tests": "In tests on three to fourteen oxide cells each, other k-points, a higher cutoff or HSE06 moved the value at 300 K by under 2%. Twice the atoms moved Al₂O₃'s by 2%, and SiO₂'s by −1 ± 8%. VASP's force constants, with our own sum, agreed within 3% in two cells.", "at_300_k_w_per_m_k": 0.769, "its_standard_error_over_the_cells": 0.02, "by_cell_at_300_k_w_per_m_k": {"1": 0.723, "2": 0.738, "3": 0.791, "4": 0.717, "5": 0.874, "6": 0.768}, "thermal_diffusivity_at_300_k_mm2_per_s": 0.391, "by_temperature_w_per_m_k": {"100 K": 0.425, "150 K": 0.567, "200 K": 0.659, "250 K": 0.723, "300 K": 0.769, "400 K": 0.831, "500 K": 0.869, "600 K": 0.895}}, "minimum_thermal_conductivity": {"method": "Cahill and Pohl's formula, for comparison, with the speeds of sound from Voigt's averages of VASP's r²SCAN+rVV10 elastic constants. For those a learned potential proposed how the ions follow a strain.", "known_error": "For about 75 oxides and nitrides, the value at 300 K was a median 1.0 times the measured one, and 0.7 to 1.6 for eight in ten. Such cells' Young's moduli average about a fifth under the measured ones, so the speeds are probably a tenth low.", "longitudinal_and_transverse_speeds_km_per_s": [5.63, 3.16], "at_300_k_w_per_m_k": 1.0, "at_high_temperature_w_per_m_k": 1.2}, "thermodynamics": {"method": "Our harmonic sums over the same r²SCAN+rVV10 modes of our DFT code, at constant volume.", "known_error": "They weren't checked against measurements. They leave out anharmonicity, expansion, the glass transition and the configurational entropy.", "heat_capacity_j_per_g_k": {"100 K": 0.303, "150 K": 0.459, "200 K": 0.585, "250 K": 0.689, "300 K": 0.776, "400 K": 0.907, "500 K": 0.996, "600 K": 1.06}, "vibrational_entropy_at_300_k_j_per_k_and_mole_of_atoms": 15.4, "zero_point_energy_mev_per_atom": 101.0}, "vibrations": {"method": "Our sums over the same harmonic r²SCAN+rVV10 modes and Allen–Feldman diffusivities of our DFT code, with the cells pooled. A participation ratio is 1 where all atoms share a mode's energy equally.", "known_error": "They weren't checked against measurements. In four cells of various glasses, VASP's wavenumbers agreed within about 5 cm⁻¹ (root mean square). So small a cell describes the lowest band poorly, and overstates a localised mode's participation ratio.", "columns": ["per cent of the modes", "their mean diffusivity in mm²/s", "per cent of the conductivity at 300 K", "their mean participation ratio at Γ", "per cent of the infrared intensity at Γ, by the Born charges of every cell"], "by_wavenumber_per_cm": {"0 to 100": [6.5, 0.765, 20.4, 0.38, 0.4], "100 to 200": [14.7, 0.556, 32.5, 0.38, 2.0], "200 to 300": [13.7, 0.43, 21.7, 0.39, 4.0], "300 to 400": [11.1, 0.308, 11.4, 0.39, 5.5], "400 to 500": [9.4, 0.229, 6.2, 0.35, 6.2], "500 to 600": [7.4, 0.15, 2.7, 0.27, 4.0], "600 to 700": [6.3, 0.151, 1.9, 0.24, 4.3], "700 to 800": [6.2, 0.139, 1.4, 0.21, 5.7], "800 to 900": [3.8, 0.074, 0.3, 0.13, 5.9], "900 to 1000": [4.4, 0.098, 0.4, 0.13, 11.3], "1000 to 1100": [6.8, 0.156, 0.7, 0.16, 17.6], "1100 to 1200": [3.4, 0.131, 0.2, 0.09, 8.5], "1200 to 1300": [2.2, 0.121, 0.1, 0.07, 6.1], "1300 to 1400": [1.4, 0.094, 0.0, 0.05, 6.7], "1400 to 1500": [2.1, 0.131, 0.1, 0.04, 8.1], "1500 to 1600": [0.4, 0.073, 0.0, 0.03, 2.1], "1900 to 2000": [0.1, 0.022, 0.0, 0.02, 0.6], "2000 to 2100": [0.2, 0.024, 0.0, 0.02, 0.9]}}, "dielectric_response": {"method": "Perturbation theory in r²SCAN+rVV10 by our DFT code, on a shifted 2×2×2 mesh, with the ions' part from the harmonic modes at Γ. One soft mode can dominate that part in a cell, so these are medians over every cell.", "known_error": "These weren't themselves checked against measurements. In 356 oxide cells both constants were a median 2% above those of a method in VASP, whose static constant erred by about 25% against measured oxides. That one was 1.6 to 1.8 times too high for five of nine films with much La or Zr, and only 0.4 to 0.6 of the four highest measured constants, those of Nb₂O₅, SrTa₂O₆, LaLuO₃ and a bismuth borate.", "electronic_dielectric_constant": 2.48, "static_dielectric_constant": 6.65, "mean_born_charges_e": {"Al": 2.7, "B": 2.16, "Ca": 2.36, "O": -1.67, "Si": 3.13}}, "notes_on_the_results": {"caution": ["In these cells, as last relaxed in r²SCAN+rVV10 by our DFT code, boron has only two neighbours within 2 Å at 5 of 77 sites. The learned potential's fast quench often leaves such atoms, which a real glass needn't have. In r²SCAN+rVV10, cells with them typically have a harmonic mode at 1,800 to 2,100 cm⁻¹, which cells without them lack."]}, "run_times": ["r²SCAN+rVV10 relaxation, perturbation theory with a field and Allen–Feldman sums in our DFT code, 6 runs (96 to 103 atoms): 348 to 456 s each on 16 vCPUs (AMD EPYC)."]}